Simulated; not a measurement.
{"material": "amorphous SiO₂/largely crystalline HfO₂ with an oxide layer of 75% Al and 25% Pb", "family": "dipole layers between amorphous silica and largely crystalline hafnia", "design": {"dopant": "Pb", "codopant": "Al", "share": 75}, "added_cations_1e14_per_cm2": {"Al": 5.44, "Pb": 1.81}, "method": "Learned potentials made this structure. NEP89 quenched the two films, and PET-MAD relaxed them, and then, with every mass set to 25 u, melted the middle of the stack at 5000 K, held it at 3200 K for 4.5 ps, cooled it to 1400 K in 9 ps and then to 100 K, and relaxed it. r²SCAN at 500 eV (PAW, Γ point, dipole correction) then relaxed it for up to 12 steps, towards 0.12 eV/Å. Atoms tagged 0 stayed where the potentials put them, and those tagged 2 moved as one body. The undoped stacks' and crystalline oxides' values were calculated beforehand in the DFT code, with the same PAW files. A threshold shift is the vacuum step of a blank, which is the same stack with a layer of HfO₂, less this stack's.", "check_against_measurements": "This method missed its check: for six elements, differences between mean shifts were 0.32 V off, where 0.25 was allowed and predicting no change gives 0.44. That supports a large change's direction, and not its size. The other quantities are unchecked. Measured with Al alone, in other stacks: +40 mV for each 10¹⁴/cm² (Suarez-Segovia et al., IEEE Electron Device Letters), and +0.12 V for 0.56 nm of its oxide (Zheng et al., IEEE Transactions on Electron Devices, 2022). No measured shift was compared for Pb.", "limits": "There is no silicon channel, gate metal or fixed charge, and the layer was put at the interface by hand. The potentials have no explicit long-range electrostatics. PET-MAD's energies favour large dipoles more than r²SCAN's do, so it probably exaggerates differences between layers. The slab's free faces can set its gap. The melt's height is fixed by an assumed volume for each oxide, which the added thickness mostly repeats.", "note": "This is one small glass. Its step scatters from glass to glass by 0.6 to 1.2 V, depending on the layer, so only the mean of many is a prediction. A state's shares are as the DFT code divides it among the atoms, and another division would give other shares.", "zero_of_the_shifts": "The blank only adds HfO₂ to HfO₂, which should shift nothing, yet its vacuum step lies 0.26 ± 0.05 V from that of the stack with no layer, for an unknown cause. So the zero of these shifts is unsure by about that much, and those from the blank were mostly more negative than the measured ones. This layer's mean shift is negative from the blank and positive from the stack with no layer, so the calculation doesn't show which way it moves a threshold.", "threshold_shift_of_all_cells_V": {"mean": -0.208, "standard_error": 0.081, "cells": 128, "mean_from_the_stack_with_no_layer": 0.057}, "r2SCAN": {"vacuum_step_hafnia_less_silica_eV": -1.353, "slab_gap_eV": 4.096, "highest_filled_state_shares": {"Si": 0.01, "O": 0.68, "Hf": 0.03, "Al": 0.01, "Pb": 0.27}, "lowest_empty_state_shares": {"Si": 0.0, "O": 0.4, "Hf": 0.59, "Al": 0.0, "Pb": 0.0}, "threshold_shift_V": -0.622, "largest_force_left_eV_per_angstrom": 0.085, "dopants": {"Al": {"effective_coordination_number": 3.88, "oxygen_bond_angstrom": 1.773, "share_of_its_oxygens_on_Si": 0.27, "share_of_its_oxygens_on_Hf": 0.77}, "Pb": {"effective_coordination_number": 3.76, "oxygen_bond_angstrom": 2.344, "share_of_its_oxygens_on_Si": 0.25, "share_of_its_oxygens_on_Hf": 0.75}}, "Si_O_Si_bridges": 43, "oxygens_on_one_Si": 10, "O_O_bonds": 0}, "structure_from_the_learned_potentials": {"cell_angstrom": [10.5, 10.5, 29.0], "elements": "Si Si O O O Si O Si Si O O Si O O Si O O O O O O Si O O Si Si Si Si O O O Si O O O O Si O Si O O O O O Si O O O Si O O Si O Si O O Si O O O Si O Si O O O O O Si O Si O O O O Hf O Hf O Hf O O Hf O Hf Hf O O Hf O O O Hf O Hf O Hf O O O Hf O Hf O Hf Hf O Hf O O O O O O O O O O O O Hf O O O O Hf Hf O O Hf O O O Hf Hf Hf O Hf O O Hf O O O O Al O O Al Pb O Al O O Al O O O O Pb Al O Al", "tags": "0110110001000111101101101011110110011101111111001001001110100000110001002121111122221222211212122111112211122121112121212212121212222122211122111111111111111111111", "positions_angstrom": [[5.265, 9.789, 6.359], [7.582, 5.741, 9.411], [2.336, 7.803, 11.708], [4.364, 3.748, 6.764], [8.651, 5.261, 10.535], [1.724, 6.448, 12.415], [2.082, 4.79, 7.414], [4.171, 7.804, 8.372], [0.012, 1.104, 7.086], [5.557, 5.187, 16.57], [4.382, 6.175, 8.091], [0.307, 8.926, 6.094], [2.952, 1.602, 7.569], [10.217, 3.393, 11.533], [8.591, 9.002, 11.286], [10.442, 1.576, 13.614], [6.297, 5.735, 12.984], [5.263, 8.869, 7.736], [8.548, 1.457, 12.185], [9.714, 9.651, 12.232], [6.665, 4.502, 8.884], [3.804, 8.356, 11.437], [1.799, 2.935, 9.3], [0.81, 10.486, 6.197], [0.216, 10.483, 13.24], [8.231, 9.89, 6.331], [4.782, 6.577, 16.239], [6.48, 6.939, 11.891], [3.459, 1.999, 12.228], [1.603, 0.093, 12.428], [0.596, 0.721, 8.584], [7.288, 1.16, 11.3], [8.553, 3.59, 13.636], [3.448, 6.298, 5.723], [4.139, 8.991, 5.433], [7.761, 7.889, 12.178], [2.935, 0.566, 11.709], [7.366, 2.245, 10.111], [2.056, 1.378, 8.902], [1.218, 6.99, 13.856], [9.208, 8.315, 9.947], [5.64, 7.993, 16.248], [6.532, 6.622, 10.303], [5.989, 1.456, 12.241], [10.187, 4.719, 10.568], [4.013, 9.875, 11.94], [1.498, 8.148, 5.303], [10.365, 4.466, 8.89], [9.49, 2.606, 12.766], [6.758, 9.815, 5.672], [2.825, 8.132, 7.514], [6.155, 3.238, 9.72], [8.307, 6.558, 8.183], [2.994, 7.885, 5.906], [4.093, 8.187, 9.886], [2.76, 0.588, 10.091], [4.911, 2.692, 12.34], [8.932, 0.849, 6.722], [2.948, 5.394, 12.491], [9.318, 9.075, 5.405], [3.603, 5.219, 6.984], [0.397, 2.699, 6.975], [4.455, 2.186, 7.37], [5.073, 0.924, 6.533], [5.281, 3.627, 11.032], [0.624, 5.819, 11.331], [5.297, 2.321, 8.769], [10.45, 8.149, 7.512], [1.056, 3.74, 8.084], [4.997, 7.561, 12.208], [9.045, 8.014, 8.342], [8.076, 9.159, 7.764], [2.145, 5.62, 23.637], [5.549, 7.082, 19.629], [9.141, 5.62, 23.634], [7.054, 4.458, 14.552], [3.817, 6.887, 17.592], [0.15, 6.031, 19.627], [9.931, 5.41, 17.793], [5.906, 8.55, 18.234], [9.134, 2.811, 23.693], [2.14, 0.37, 23.643], [0.392, 1.662, 23.271], [0.396, 0.408, 21.688], [7.522, 0.693, 19.58], [9.147, 9.499, 22.174], [9.146, 0.371, 23.645], [0.391, 3.134, 21.885], [3.893, 6.91, 23.27], [9.096, 7.059, 20.006], [4.117, 6.37, 14.802], [5.642, 8.06, 23.697], [5.692, 3.382, 17.898], [5.638, 0.37, 23.63], [3.554, 0.453, 16.165], [7.401, 0.403, 21.687], [2.144, 4.248, 22.166], [7.558, 4.628, 18.062], [2.039, 4.493, 20.067], [9.33, 1.848, 19.648], [4.196, 0.713, 19.488], [5.66, 4.577, 19.875], [9.138, 4.245, 22.168], [7.379, 5.656, 21.687], [9.235, 3.363, 18.332], [3.841, 5.735, 19.487], [9.202, 9.877, 20.045], [5.636, 4.25, 22.17], [2.145, 2.812, 23.694], [0.325, 9.605, 14.587], [2.143, 8.062, 23.695], [0.807, 7.815, 16.798], [0.788, 2.989, 17.954], [2.352, 1.633, 19.576], [7.397, 8.38, 21.885], [9.214, 4.474, 20.088], [5.638, 5.618, 23.648], [4.81, 0.585, 14.772], [3.881, 0.401, 21.682], [0.225, 0.247, 17.552], [5.644, 9.491, 22.166], [5.635, 2.81, 23.694], [3.71, 4.094, 18.266], [3.894, 8.376, 21.877], [7.538, 7.212, 17.947], [3.888, 1.661, 23.263], [0.381, 0.439, 19.579], [3.89, 3.124, 21.869], [5.755, 1.904, 19.724], [7.392, 6.909, 23.271], [0.396, 8.38, 21.875], [0.397, 5.657, 21.682], [7.385, 3.13, 21.875], [2.315, 8.384, 17.955], [0.396, 6.914, 23.265], [2.144, 9.498, 22.168], [3.897, 5.653, 21.686], [7.341, 6.008, 19.662], [1.893, 9.535, 19.706], [2.031, 1.588, 15.796], [7.388, 1.664, 23.266], [9.148, 8.06, 23.697], [9.441, 2.456, 16.357], [5.7, 9.793, 20.034], [7.44, 10.106, 10.871], [8.388, 5.944, 17.059], [2.744, 9.065, 15.888], [7.278, 9.953, 18.021], [7.816, 1.763, 16.2], [6.249, 9.601, 14.289], [5.018, 3.723, 13.598], [4.412, 5.444, 13.373], [8.124, 5.822, 15.389], [7.856, 0.254, 15.392], [0.552, 1.768, 16.618], [6.624, 2.999, 15.848], [2.034, 6.898, 19.344], [4.456, 1.705, 17.577], [4.052, 9.699, 18.01], [9.136, 9.215, 16.605], [1.343, 8.227, 15.115], [7.498, 2.087, 17.964], [2.265, 3.229, 18.856]]}, "structure_after_r2SCAN": {"cell_angstrom": [10.5, 10.5, 29.0], "elements": "Si Si O O O Si O Si Si O O Si O O Si O O O O O O Si O O Si Si Si Si O O O Si O O O O Si O Si O O O O O Si O O O Si O O Si O Si O O Si O O O Si O Si O O O O O Si O Si O O O O Hf O Hf O Hf O O Hf O Hf Hf O O Hf O O O Hf O Hf O Hf O O O Hf O Hf O Hf Hf O Hf O O O O O O O O O O O O Hf O O O O Hf Hf O O Hf O O O Hf Hf Hf O Hf O O Hf O O O O Al O O Al Pb O Al O O Al O O O O Pb Al O Al", "tags": "0110110001000111101101101011110110011101111111001001001110100000110001002121111122221222211212122111112211122121112121212212121212222122211122111111111111111111111", "positions_angstrom": [[5.265, 9.789, 6.359], [7.625, 5.709, 9.408], [2.495, 7.792, 11.826], [4.364, 3.748, 6.764], [8.701, 5.226, 10.539], [1.869, 6.366, 12.366], [2.082, 4.79, 7.414], [4.171, 7.804, 8.372], [0.012, 1.104, 7.086], [6.005, 5.21, 16.07], [4.382, 6.175, 8.091], [0.307, 8.926, 6.094], [2.952, 1.602, 7.569], [10.41, 3.496, 11.616], [8.716, 8.899, 11.301], [10.532, 1.439, 13.569], [6.387, 5.654, 12.953], [5.263, 8.869, 7.736], [8.989, 1.39, 11.694], [9.841, 9.507, 12.269], [6.665, 4.502, 8.884], [3.947, 8.326, 11.458], [1.794, 2.931, 9.302], [0.81, 10.486, 6.197], [0.399, 10.374, 13.175], [8.231, 9.89, 6.331], [5.118, 6.55, 15.951], [6.597, 6.872, 11.887], [3.709, 1.914, 12.17], [1.72, 0.098, 12.29], [0.596, 0.721, 8.584], [7.529, 1.098, 11.173], [8.52, 3.226, 13.515], [3.448, 6.298, 5.723], [4.139, 8.991, 5.433], [7.936, 7.741, 12.168], [3.087, 0.54, 11.625], [7.425, 2.118, 9.932], [2.056, 1.378, 8.902], [1.342, 6.792, 13.833], [9.303, 8.275, 9.929], [5.987, 7.954, 15.974], [6.592, 6.604, 10.295], [6.35, 1.449, 12.26], [10.267, 4.746, 10.57], [4.163, 9.865, 11.872], [1.498, 8.148, 5.303], [10.365, 4.466, 8.89], [9.652, 2.488, 12.655], [6.758, 9.815, 5.672], [2.825, 8.132, 7.514], [6.241, 3.183, 9.679], [8.307, 6.558, 8.183], [2.994, 7.885, 5.906], [4.116, 8.125, 9.895], [2.857, 0.59, 10.024], [5.161, 2.586, 12.346], [8.932, 0.849, 6.722], [3.102, 5.314, 12.366], [9.318, 9.075, 5.405], [3.603, 5.219, 6.984], [0.397, 2.699, 6.975], [4.455, 2.186, 7.37], [5.073, 0.924, 6.533], [5.492, 3.555, 11.062], [0.751, 5.872, 11.232], [5.297, 2.321, 8.769], [10.45, 8.149, 7.512], [1.056, 3.74, 8.084], [5.182, 7.604, 12.209], [9.045, 8.014, 8.342], [8.076, 9.159, 7.764], [2.589, 5.389, 23.414], [5.991, 6.85, 19.448], [9.585, 5.389, 23.411], [7.208, 4.372, 14.516], [4.312, 6.747, 17.421], [0.581, 5.833, 19.403], [10.347, 5.191, 17.59], [6.304, 8.311, 18.017], [9.578, 2.579, 23.47], [2.584, 0.138, 23.42], [0.836, 1.43, 23.048], [0.84, 0.177, 21.465], [7.994, 0.43, 19.369], [9.591, 9.268, 21.951], [9.59, 0.14, 23.422], [0.835, 2.903, 21.662], [4.337, 6.678, 23.047], [9.53, 6.864, 19.758], [4.176, 6.353, 14.677], [6.086, 7.828, 23.474], [6.124, 3.033, 17.857], [6.082, 0.138, 23.407], [3.902, 0.28, 15.994], [7.844, 0.171, 21.464], [2.588, 4.016, 21.943], [7.95, 4.412, 17.836], [2.498, 4.268, 19.837], [9.761, 1.667, 19.504], [4.595, 0.45, 19.3], [6.106, 4.334, 19.678], [9.582, 4.014, 21.945], [7.823, 5.425, 21.464], [9.656, 3.157, 18.14], [4.285, 5.532, 19.281], [9.654, 9.677, 19.811], [6.08, 4.018, 21.947], [2.589, 2.581, 23.471], [0.677, 9.483, 14.488], [2.587, 7.831, 23.473], [1.179, 7.644, 16.714], [1.208, 2.765, 17.772], [2.781, 1.445, 19.384], [7.841, 8.149, 21.662], [9.637, 4.288, 19.873], [6.082, 5.386, 23.425], [5.124, 0.506, 14.605], [4.325, 0.169, 21.459], [0.553, 0.111, 17.349], [6.088, 9.26, 21.944], [6.079, 2.579, 23.471], [4.174, 3.914, 18.025], [4.338, 8.145, 21.654], [7.917, 6.977, 17.69], [4.332, 1.429, 23.04], [0.819, 0.307, 19.358], [4.334, 2.893, 21.646], [6.182, 1.671, 19.508], [7.836, 6.678, 23.049], [0.84, 8.149, 21.652], [0.841, 5.426, 21.46], [7.829, 2.899, 21.652], [2.734, 8.191, 17.797], [0.84, 6.682, 23.042], [2.588, 9.267, 21.945], [4.341, 5.422, 21.463], [7.788, 5.794, 19.439], [2.341, 9.367, 19.51], [2.394, 1.409, 15.585], [7.832, 1.432, 23.043], [9.592, 7.829, 23.474], [9.833, 2.364, 16.146], [6.133, 9.559, 19.82], [7.549, 9.996, 10.915], [8.819, 5.718, 16.818], [3.084, 8.897, 15.733], [7.673, 9.716, 17.814], [8.214, 1.672, 15.958], [6.608, 9.576, 14.073], [5.156, 3.609, 13.607], [4.517, 5.295, 13.337], [8.606, 5.545, 15.151], [8.249, 0.14, 15.2], [0.912, 1.608, 16.387], [6.907, 2.831, 15.81], [2.496, 6.689, 19.166], [4.795, 1.479, 17.442], [4.461, 9.484, 17.82], [9.475, 9.048, 16.393], [1.656, 8.061, 15.012], [7.975, 1.831, 17.78], [2.724, 3.022, 18.609]]}, "run_times": ["melt and quench of 2 cells with the learned potential PET-MAD, 64 runs (163 atoms): 2,264 to 5,360 s each on 4 vCPUs (AMD EPYC, Intel Xeon).", "r²SCAN relaxation, 128 runs (163 atoms): 98 to 851 s each on 16 vCPUs (AMD EPYC, Intel Xeon).", "HSE06 single point, 4 runs (163 atoms): 408 to 839 s each on 16 vCPUs (AMD EPYC, Intel Xeon)."]}